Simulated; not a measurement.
{"formula": "CsCrSnF6", "space_group": "Cm", "property": "relaxed structure and formation energy", "method": {"name": "r²SCAN+U (U = 1 eV on Cr)", "program": "dft", "known_error": "On oxides and halides with a U in our tests, it missed measured formation enthalpies by 0.03 eV per atom and volumes by 1% on average. Its competing phases and elements may have used any of our builds. Put on one zero, their energies agreed within 0.13 meV per atom in nine of ten, but about one magnetic run in fifty ended in another state."}, "notes": ["A learned potential took the relaxation's first steps, and DFT finished it. No distortion of lower symmetry was looked for, except any that an order of spins or orbitals brings, so the crystal may be unstable against one.", "The values with spin–orbit coupling rest on a further run, with no atom moved and the spins started along c. All the others leave it out.", "The hull is built from a list of measured and predicted phases of these elements, in the same method. Most of those were relaxed by a learned potential and then loosely by DFT, which in a few left the potential's cell as it was.", "The energies of the metals with a U, and of O₂, F₂ and Cl₂, each have a shift that is fitted to measured formation enthalpies.", "In our tests on fluorides of Cr and Co, the method favoured the metal's higher valence by about 0.2 eV per metal atom, which bears on the energy above the hull.", "A label such as F1 counts that element's sites, in the structure's order.", "The formation energy is relative to bcc Cs, Cr's fitted energy, grey Sn and F₂'s fitted energy.", "Our list of phases has no other structure of this formula, so none was compared.", "In our tests on five chlorides and bromides, the gap in r²SCAN with a U was up to 1.5 eV too narrow. We have tested no fluoride, whose gap may be several eV too narrow.", "r²SCAN+U can choose the wrong magnetic order, or give one to a crystal that really has none."], "caution": "Some of these results are doubtful; see the notes after them.", "structure": {"cell": {"a": 9.788, "b": 5.825, "c": 5.765, "beta": 90.06}, "sites": [["Cs", "2a", 0, 0, 0], ["Cr", "2a", 0.3475, 0, 0.4105], ["Sn", "2a", 0.6581, 0, 0.4949], ["F", "2a", 0.2123, 0, 0.6333], ["F", "2a", 0.5107, 0, 0.205], ["F", "4b", 0.25, 0.2411, 0.246], ["F", "4b", 0.4563, 0.2245, 0.5626]], "relaxed_in": "r²SCAN+U (U = 1 eV on Cr)", "before_relaxation": {"source": "a calculated one from the Alexandria database", "space_group": "P1", "cell": {"a": 5.798, "b": 5.823, "c": 5.852, "alpha": 61.38, "beta": 89.94, "gamma": 89.86}, "sites": [["Cs", "1a", 0, 0, 0], ["Cr", "1a", 0.5853, 0.6785, 0.6327], ["Sn", "1a", 0.5049, 0.3401, 0.3525], ["F", "1a", 0.3655, 0.8678, 0.7188], ["F", "1a", 0.4024, 0.3651, 0.7461], ["F", "1a", 0.4518, 0.795, 0.2909], ["F", "1a", 0.7371, 0.5333, 0.9753], ["F", "1a", 0.7707, 0.0035, 0.4902], ["F", "1a", 0.7936, 0.4835, 0.5082]]}}, "values": {"formation_energy_eV_per_atom": -2.865, "energy_above_hull_meV_per_atom": 21, "band_gap_eV": 3.66, "gap_is_direct": false, "least_direct_gap_eV": 3.72, "density_g_per_cm3": 4.22, "volume_Å3_per_atom": 18.26, "magnetic_order": "ferromagnetic", "kind_of_order_is_decided_in_this_method": false, "net_moment_μB_per_formula_unit": 3.0, "formation_energy_with_spin_orbit_eV_per_atom": -2.861, "band_gap_with_spin_orbit_eV": 3.64, "dimensions_of_bonding": 3, "is_polar": true, "nearest_neighbours_Å": {"Cr–F": 1.85, "Sn–F": 2.21, "Cs–F": 2.97}, "neighbours": {"Cs": "9 F at 2.97 to 3.21 Å [2 more F at 3.64 Å]", "Cr": "6 F at 1.85 to 1.99 Å [CrF₆ octahedron, angles 80 to 96°]", "Sn": "5 F (1 at 2.21, 2 at 2.27 and 2 at 2.40 Å)", "F1": "1 Cr at 1.85 Å and 1 Cs at 2.97 Å", "F2 and F3": "1 Cr at 1.94 to 1.99 Å, 1 Sn at 2.21 to 2.27 Å (Cr–F–Sn 94 to 111°) and 2 Cs at 3.15 to 3.21 Å", "F4": "1 Cr at 1.90 Å, 1 Sn at 2.40 Å (Cr–F–Sn 91°) and 1 Cs at 3.02 Å"}, "shortest_distances_of_other_pairs_Å": {"Cr–Sn": 3.08}, "lowest_mixture_of_other_formulas": [{"formula": "CsCrF4", "space_group": "P-62m", "share_of_atoms": 0.667, "formation_energy_eV_per_atom": -3.119, "structure_is_from": "the Materials Project"}, {"formula": "SnF2", "space_group": "Pbcn", "share_of_atoms": 0.333, "formation_energy_eV_per_atom": -2.42, "structure_is_from": "our own calculations"}], "energy_above_that_mixture_meV_per_atom": 21}, "notes_on_the_results": {"notes": ["Another state ties with parallel spins, which are shown by convention.", "The lowest orders that were compared lie within 1 meV per magnetic atom of each other, so in this method the crystal would order only below about 10 K, if at all, unless other pairs of spins couple more strongly.", "The crystal's relaxation began in space group P1 with 9 atoms in the primitive cell, and ended within 0.03 Å of the higher symmetry of space group Cm.", "Through its 6 F, Cr shares a face with 1 Sn, and corners with 2 Sn. Through its 5 F, Sn shares a face with 1 Cr, and corners with 2 Cr. That count leaves out Cs.", "The SnF₂ in the mixture lies 4 meV per atom below a measured form, which is in space group C2/c (COD 1523455).", "The magnetic order is undecided, since the lowest states are too close to rank with confidence.", "The gap depends on the order: in r²SCAN+U and on the same k-points, another state, with opposed spins and no net moment, has a gap that is 0.20 eV wider.", "Occupations of the d shells' natural orbitals, out of 1 for each spin, with U = 1 eV on Cr: Cr, majority 0.98 × 2, 0.97, 0.25, 0.24 and minority 0.20 × 2, 0.09 × 2, 0.08.", "The band gap is indirect, from a point near k = (0.02, 0.65, 0.5) to the zone-boundary point k = (0.5, 0.5, −0.5). Both edges of the gap belong to the majority spin. The least direct gap within one spin lies at the zone-boundary point k = (0.5, 0.5, −0.5). Here k is in the reciprocal axes of the conventional cell."]}, "run_times": {"relaxation_and_ground_state": ["The learned potential PET-OMat, first guess at the structure, which DFT may not use (9 atoms): 11 s on 4 vCPUs (AMD EPYC).", "r²SCAN+U single point, 4 runs (9 atoms): from 16 s (60 k-points, light settings) to 41 s (4×4×4 k-mesh, spin-polarised, light settings) on 4 vCPUs (Intel Xeon), summing to 2.0 min.", "r²SCAN+U single point, 5 runs (18 atoms, spin-polarised, light settings): from 8 s (32 k-points) to 12 s (30 k-points) on 16 vCPUs, summing to 54 s.", "r²SCAN+U relaxation, 6 runs (spin-polarised): from 12 s (9 atoms, 60 k-points, 5 steps) to 1.8 min (18 atoms, 140 k-points, 2 steps) on 16 vCPUs (Intel Xeon), summing to 4.6 min.", "r²SCAN+U single point with band energies, 3 runs (9 atoms, 280 k-points, spin-polarised): from 13 s (bands at 68 k-points) to 41 s (bands at 209 k-points) on 16 vCPUs, summing to 87 s.", "r²SCAN+U single point with band energies (9 atoms, 48 k-points, bands at 17 k-points, spin-polarised): 37 s on 4 vCPUs (Intel Xeon).", "r²SCAN+U+SOC single point with band energies (9 atoms, 48 k-points, bands at 17 k-points): 9 s on 16 vCPUs (AMD EPYC).", "Together these used 2.1 vCPU-hours."]}}